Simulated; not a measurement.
{"material": "amorphous Zr₀.₈P₀.₂O₁.₂₈N₀.₅₅ on GaN", "family": "amorphous insulators on GaN and silicon carbide", "design": {"channel": "GaN", "host": "Zr", "guest": "P", "share": 0.2, "nitrogen": 0.3}, "what": "one periodic stack of amorphous Zr₀.₈P₀.₂O₁.₂₈N₀.₅₅ and GaN(0001), with two interfaces", "formula": "Ga120Zr32H18N144O57P8", "method": "Quenched from the melt with the learned potential PET-MAD, and partly relaxed in r²SCAN with the channel's inner planes held. The barriers use this stack's line-up, HSE06 edges for the channel, and dielectric-dependent PBE0 edges for the vibrating glass. The channel is two mirrored halves, whose backs are capped with hydrogen and face each other across a gap.", "check_against_measurements": {"summary": "Barriers for holes were compared with 18 photoemission values from three groups, mostly of simple oxides on GaN. A change of insulator within one group's values was 0.63 eV off, against 1.03 eV for predicting no change, but among the metal oxides alone it was hardly better than predicting no change. Barriers for electrons failed the same check (1.6 eV off, no better than no change), and oxynitrides, the interface's own dipole and the other properties are unchecked.", "properties": {"barrier for holes": {"bar": "missed, with an error in a change of 0.63 eV, where 0.5 was allowed and predicting no change gives 1.03", "least_change_taken_as_resolved": "0.65 eV"}}, "failed": {"barrier for electrons": "an error in a change of 1.63 eV, against a bar of 0.50 and 1.60 for predicting no change"}}, "known_limit": "Against 12 measured cases on GaN and SiC, ten of this method's conduction edges were within about 0.8 eV, as often high as low. MgO's was about 3 eV too low, and that of an oxide of Al and Ti 1.5 eV too high. So a change in the barrier for electrons between insulators was no better than predicting none.", "caveats": ["By our own rule, a cell is partly crystallised if its cations' strongest Bragg peak is over half a perfect crystal's. Glassy ones have 0.15 to 0.4 of it, and some lie between.", "The hybrid's gaps of these glasses can miss those of real films by about 2 eV either way. Silica's is 9.9 eV against a measured 8.9 (Afanas'ev and Stesmans, 2000), and MgO's barriers on GaN are 2.3 eV for holes and 0.1 for electrons, against a measured 1.2 and 2.8 (Supardan and colleagues, 2019)."], "against_photoemission": "This very pair wasn't compared. In the check's ZrO₂ on GaN, the insulator's conduction edge over the channel's valence edge is 0.32 eV below one group's measured value, and the barrier for holes is 0.75 eV above one group's measured value. Nitrogen moves the valence edge, and this design may miss by another amount.", "quench_ps": 13.8, "partly_crystallised": false, "strongest_bragg_peak_of_the_cations": 0.229, "barriers_ev": {"electrons": 0.999, "holes": 0.283}, "r2scan_gap_at_one_k_point_ev": 2.037, "largest_force_left_ev_angstrom": 0.256, "structure_from_learned_potential": {"lattice_angstrom": [[9.567, 5.524, 0.0], [-9.567, 5.524, 0.0], [0.0, 0.0, 46.054]], "sites_fractional": [["Ga", 0.0033, 0.5055, 0.6069], ["Ga", 0.1702, 0.838, 0.6043], ["Ga", 0.0031, 0.9983, 0.6077], ["Ga", 0.1652, 0.3357, 0.6091], ["Ga", 0.3296, 0.6649, 0.6105], ["Ga", 0.3381, 0.1734, 0.6112], ["Ga", 0.5025, 0.5047, 0.6131], ["Ga", 0.6651, 0.8338, 0.6085], ["Ga", 0.4997, 0.0013, 0.6095], ["Ga", 0.6713, 0.3406, 0.6094], ["Ga", 0.8341, 0.6719, 0.607], ["Ga", 0.83, 0.1664, 0.608], ["N", 0.1695, 0.6688, 0.5934], ["N", 0.3394, 0.0092, 0.5948], ["N", 0.1673, 0.1685, 0.5962], ["N", 0.3343, 0.5006, 0.5967], ["N", 0.4978, 0.8321, 0.5955], ["N", 0.5033, 0.3396, 0.5962], ["N", 0.6648, 0.669, 0.5952], ["N", 0.8356, 0.0001, 0.596], ["N", 0.6652, 0.17, 0.5954], ["N", 0.8357, 0.5047, 0.5944], ["N", 0.0014, 0.8366, 0.5926], ["N", 0.9973, 0.3329, 0.5952], ["Ga", 0.1676, 0.6664, 0.5518], ["Ga", 0.3355, 0.0028, 0.5525], ["Ga", 0.1675, 0.167, 0.5532], ["Ga", 0.3346, 0.5006, 0.5537], ["Ga", 0.4991, 0.8327, 0.553], ["Ga", 0.5005, 0.3346, 0.5537], ["Ga", 0.6654, 0.6662, 0.5529], ["Ga", 0.8336, 0.9995, 0.5527], ["Ga", 0.6658, 0.1673, 0.5529], ["Ga", 0.8332, 0.5001, 0.5524], ["Ga", 0.9997, 0.8337, 0.5512], ["Ga", 0.9999, 0.333, 0.5526], ["N", 0.0, 0.5, 0.5389], ["N", 0.1667, 0.8333, 0.5389], ["N", 0.0, 0.0, 0.5389], ["N", 0.1667, 0.3333, 0.5389], ["N", 0.3333, 0.6667, 0.5389], ["N", 0.3333, 0.1667, 0.5389], ["N", 0.5, 0.5, 0.5389], ["N", 0.6667, 0.8333, 0.5389], ["N", 0.5, 0.0, 0.5389], ["N", 0.6667, 0.3333, 0.5389], ["N", 0.8333, 0.6667, 0.5389], ["N", 0.8333, 0.1667, 0.5389], ["Ga", 0.0, 0.5, 0.4964], ["Ga", 0.1667, 0.8333, 0.4964], ["Ga", 0.0, 0.0, 0.4964], ["Ga", 0.1667, 0.3333, 0.4964], ["Ga", 0.3333, 0.6667, 0.4964], ["Ga", 0.3333, 0.1667, 0.4964], ["Ga", 0.5, 0.5, 0.4964], ["Ga", 0.6667, 0.8333, 0.4964], ["Ga", 0.5, 0.0, 0.4964], ["Ga", 0.6667, 0.3333, 0.4964], ["Ga", 0.8333, 0.6667, 0.4964], ["Ga", 0.8333, 0.1667, 0.4964], ["N", 0.1667, 0.6667, 0.4825], ["N", 0.3333, 1.0, 0.4825], ["N", 0.1667, 0.1667, 0.4825], ["N", 0.3333, 0.5, 0.4825], ["N", 0.5, 0.8333, 0.4825], ["N", 0.5, 0.3333, 0.4825], ["N", 0.6667, 0.6667, 0.4825], ["N", 0.8333, 1.0, 0.4825], ["N", 0.6667, 0.1667, 0.4825], ["N", 0.8333, 0.5, 0.4825], ["N", 0.0, 0.8333, 0.4825], ["N", 1.0, 0.3333, 0.4825], ["Ga", 0.1667, 0.6667, 0.44], ["Ga", 0.3333, 1.0, 0.44], ["Ga", 0.1667, 0.1667, 0.44], ["Ga", 0.3333, 0.5, 0.44], ["Ga", 0.5, 0.8333, 0.44], ["Ga", 0.5, 0.3333, 0.44], ["Ga", 0.6667, 0.6667, 0.44], ["Ga", 0.8333, 1.0, 0.44], ["Ga", 0.6667, 0.1667, 0.44], ["Ga", 0.8333, 0.5, 0.44], ["Ga", 0.0, 0.8333, 0.44], ["Ga", 1.0, 0.3333, 0.44], ["N", 0.0, 0.5, 0.4261], ["N", 0.1667, 0.8333, 0.4261], ["N", 0.0, 0.0, 0.4261], ["N", 0.1667, 0.3333, 0.4261], ["N", 0.3333, 0.6667, 0.4261], ["N", 0.3333, 0.1667, 0.4261], ["N", 0.5, 0.5, 0.4261], ["N", 0.6667, 0.8333, 0.4261], ["N", 0.5, 0.0, 0.4261], ["N", 0.6667, 0.3333, 0.4261], ["N", 0.8333, 0.6667, 0.4261], ["N", 0.8333, 0.1667, 0.4261], ["Ga", 0.0, 0.5, 0.3837], ["Ga", 0.1667, 0.8333, 0.3837], ["Ga", 0.0, 0.0, 0.3837], ["Ga", 0.1667, 0.3333, 0.3837], ["Ga", 0.3333, 0.6667, 0.3837], ["Ga", 0.3333, 0.1667, 0.3837], ["Ga", 0.5, 0.5, 0.3837], ["Ga", 0.6667, 0.8333, 0.3837], ["Ga", 0.5, 0.0, 0.3837], ["Ga", 0.6667, 0.3333, 0.3837], ["Ga", 0.8333, 0.6667, 0.3837], ["Ga", 0.8333, 0.1667, 0.3837], ["N", 0.1667, 0.6667, 0.3698], ["N", 0.3333, 1.0, 0.3698], ["N", 0.1667, 0.1667, 0.3698], ["N", 0.3333, 0.5, 0.3698], ["N", 0.5, 0.8333, 0.3698], ["N", 0.5, 0.3333, 0.3698], ["N", 0.6667, 0.6667, 0.3698], ["N", 0.8333, 1.0, 0.3698], ["N", 0.6667, 0.1667, 0.3698], ["N", 0.8333, 0.5, 0.3698], ["N", 0.0, 0.8333, 0.3698], ["N", 1.0, 0.3333, 0.3698], ["H", 0.3333, 1.0, 0.3476], ["H", 0.1667, 0.1667, 0.3476], ["H", 0.3333, 0.5, 0.3476], ["H", 0.5, 0.8333, 0.3476], ["H", 0.6667, 0.6667, 0.3476], ["H", 0.6667, 0.1667, 0.3476], ["H", 0.8333, 0.5, 0.3476], ["H", 0.0, 0.8333, 0.3476], ["H", 1.0, 0.3333, 0.3476], ["Ga", 0.0072, 0.5056, 0.9994], ["Ga", 0.17, 0.8333, 0.0084], ["Ga", 0.0022, 0.0007, 0.0028], ["Ga", 0.1678, 0.3269, 0.9977], ["Ga", 0.347, 0.6653, 0.9965], ["Ga", 0.3342, 0.1664, 0.0007], ["Ga", 0.5038, 0.4996, 0.0018], ["Ga", 0.6718, 0.8352, 0.9986], ["Ga", 0.5018, 0.9987, 0.999], ["Ga", 0.6765, 0.3384, 0.0036], ["Ga", 0.8413, 0.6687, 0.9988], ["Ga", 0.831, 0.1664, 0.9952], ["N", 0.1782, 0.6687, 0.0134], ["N", 0.337, 0.0014, 0.0142], ["N", 0.1702, 0.1679, 0.0149], ["N", 0.3331, 0.4947, 0.0137], ["N", 0.5039, 0.833, 0.0131], ["N", 0.5032, 0.3317, 0.0145], ["N", 0.6744, 0.669, 0.0132], ["N", 0.8345, 0.0037, 0.0128], ["N", 0.668, 0.1653, 0.0137], ["N", 0.8439, 0.5068, 0.015], ["N", 0.0029, 0.8335, 0.0157], ["N", 0.0011, 0.3322, 0.0115], ["Ga", 0.1684, 0.6644, 0.0568], ["Ga", 0.3361, 0.0024, 0.0573], ["Ga", 0.1676, 0.1682, 0.0567], ["Ga", 0.3325, 0.4989, 0.0559], ["Ga", 0.5001, 0.8326, 0.0556], ["Ga", 0.5003, 0.3334, 0.0568], ["Ga", 0.6682, 0.6677, 0.056], ["Ga", 0.8322, 0.0011, 0.0557], ["Ga", 0.6676, 0.1657, 0.056], ["Ga", 0.8355, 0.5019, 0.0569], ["Ga", 0.9985, 0.8329, 0.0578], ["Ga", 0.9997, 0.3319, 0.0549], ["N", 0.0, 0.5, 0.0703], ["N", 0.1667, 0.8333, 0.0703], ["N", 0.0, 0.0, 0.0703], ["N", 0.1667, 0.3333, 0.0703], ["N", 0.3333, 0.6667, 0.0703], ["N", 0.3333, 0.1667, 0.0703], ["N", 0.5, 0.5, 0.0703], ["N", 0.6667, 0.8333, 0.0703], ["N", 0.5, 0.0, 0.0703], ["N", 0.6667, 0.3333, 0.0703], ["N", 0.8333, 0.6667, 0.0703], ["N", 0.8333, 0.1667, 0.0703], ["Ga", 0.0, 0.5, 0.1128], ["Ga", 0.1667, 0.8333, 0.1128], ["Ga", 0.0, 0.0, 0.1128], ["Ga", 0.1667, 0.3333, 0.1128], ["Ga", 0.3333, 0.6667, 0.1128], ["Ga", 0.3333, 0.1667, 0.1128], ["Ga", 0.5, 0.5, 0.1128], ["Ga", 0.6667, 0.8333, 0.1128], ["Ga", 0.5, 0.0, 0.1128], ["Ga", 0.6667, 0.3333, 0.1128], ["Ga", 0.8333, 0.6667, 0.1128], ["Ga", 0.8333, 0.1667, 0.1128], ["N", 0.1667, 0.6667, 0.1267], ["N", 0.3333, 1.0, 0.1267], ["N", 0.1667, 0.1667, 0.1267], ["N", 0.3333, 0.5, 0.1267], ["N", 0.5, 0.8333, 0.1267], ["N", 0.5, 0.3333, 0.1267], ["N", 0.6667, 0.6667, 0.1267], ["N", 0.8333, 1.0, 0.1267], ["N", 0.6667, 0.1667, 0.1267], ["N", 0.8333, 0.5, 0.1267], ["N", 0.0, 0.8333, 0.1267], ["N", 1.0, 0.3333, 0.1267], ["Ga", 0.1667, 0.6667, 0.1692], ["Ga", 0.3333, 1.0, 0.1692], ["Ga", 0.1667, 0.1667, 0.1692], ["Ga", 0.3333, 0.5, 0.1692], ["Ga", 0.5, 0.8333, 0.1692], ["Ga", 0.5, 0.3333, 0.1692], ["Ga", 0.6667, 0.6667, 0.1692], ["Ga", 0.8333, 1.0, 0.1692], ["Ga", 0.6667, 0.1667, 0.1692], ["Ga", 0.8333, 0.5, 0.1692], ["Ga", 0.0, 0.8333, 0.1692], ["Ga", 1.0, 0.3333, 0.1692], ["N", 0.0, 0.5, 0.1831], ["N", 0.1667, 0.8333, 0.1831], ["N", 0.0, 0.0, 0.1831], ["N", 0.1667, 0.3333, 0.1831], ["N", 0.3333, 0.6667, 0.1831], ["N", 0.3333, 0.1667, 0.1831], ["N", 0.5, 0.5, 0.1831], ["N", 0.6667, 0.8333, 0.1831], ["N", 0.5, 0.0, 0.1831], ["N", 0.6667, 0.3333, 0.1831], ["N", 0.8333, 0.6667, 0.1831], ["N", 0.8333, 0.1667, 0.1831], ["Ga", 0.0, 0.5, 0.2256], ["Ga", 0.1667, 0.8333, 0.2256], ["Ga", 0.0, 0.0, 0.2256], ["Ga", 0.1667, 0.3333, 0.2256], ["Ga", 0.3333, 0.6667, 0.2256], ["Ga", 0.3333, 0.1667, 0.2256], ["Ga", 0.5, 0.5, 0.2256], ["Ga", 0.6667, 0.8333, 0.2256], ["Ga", 0.5, 0.0, 0.2256], ["Ga", 0.6667, 0.3333, 0.2256], ["Ga", 0.8333, 0.6667, 0.2256], ["Ga", 0.8333, 0.1667, 0.2256], ["N", 0.1667, 0.6667, 0.2395], ["N", 0.3333, 1.0, 0.2395], ["N", 0.1667, 0.1667, 0.2395], ["N", 0.3333, 0.5, 0.2395], ["N", 0.5, 0.8333, 0.2395], ["N", 0.5, 0.3333, 0.2395], ["N", 0.6667, 0.6667, 0.2395], ["N", 0.8333, 1.0, 0.2395], ["N", 0.6667, 0.1667, 0.2395], ["N", 0.8333, 0.5, 0.2395], ["N", 0.0, 0.8333, 0.2395], ["N", 1.0, 0.3333, 0.2395], ["H", 0.3333, 1.0, 0.2616], ["H", 0.1667, 0.1667, 0.2616], ["H", 0.3333, 0.5, 0.2616], ["H", 0.5, 0.8333, 0.2616], ["H", 0.6667, 0.6667, 0.2616], ["H", 0.6667, 0.1667, 0.2616], ["H", 0.8333, 0.5, 0.2616], ["H", 0.0, 0.8333, 0.2616], ["H", 1.0, 0.3333, 0.2616], ["N", 0.8626, 0.7069, 0.6472], ["O", 0.5843, 0.7277, 0.7167], ["O", 0.5248, 0.4956, 0.9617], ["N", 0.5365, 0.503, 0.7629], ["O", 0.0268, 0.0037, 0.9642], ["O", 0.0182, 0.3919, 0.9068], ["P", 0.0178, 0.8213, 0.6588], ["O", 0.2939, 0.396, 0.8721], ["N", 0.8264, 0.9168, 0.8572], ["N", 0.0545, 0.9472, 0.8186], ["P", 0.9109, 0.3172, 0.8369], ["N", 0.6808, 0.8545, 0.7703], ["Zr", 0.9103, 0.9072, 0.7839], ["O", 0.1548, 0.304, 0.9557], ["O", 0.8072, 0.2486, 0.8119], ["Zr", 0.1739, 0.1787, 0.6731], ["Zr", 0.674, 0.6853, 0.6805], ["O", 0.6652, 0.8596, 0.6513], ["P", 0.806, 0.9252, 0.8919], ["Zr", 0.2241, 0.9463, 0.8791], ["Zr", 0.2862, 0.4652, 0.8296], ["O", 0.1722, 0.0651, 0.7076], ["O", 0.2091, 0.2571, 0.8186], ["O", 0.1142, 0.9575, 0.7646], ["O", 0.3268, 0.0208, 0.834], ["O", 0.0066, 0.5057, 0.6472], ["O", 0.7348, 0.1104, 0.7486], ["N", 0.918, 0.4042, 0.6996], ["O", 0.4043, 0.0875, 0.7705], ["Zr", 0.7455, 0.2712, 0.7247], ["O", 0.7112, 0.9854, 0.8994], ["N", 0.0284, 0.5326, 0.958], ["N", 0.3435, 0.2072, 0.652], ["N", 0.6439, 0.2523, 0.9125], ["O", 0.231, 0.6533, 0.7024], ["O", 0.9027, 0.0681, 0.8031], ["Zr", 0.5505, 0.6607, 0.9354], ["Zr", 0.9972, 0.7348, 0.826], ["Zr", 0.6223, 0.0576, 0.9287], ["O", 0.6754, 0.0132, 0.694], ["N", 0.3678, 0.6293, 0.9568], ["O", 0.3745, 0.7616, 0.7473], ["P", 0.6541, 0.9944, 0.661], ["N", 0.7946, 0.1724, 0.954], ["Zr", 0.4842, 0.669, 0.7619], ["O", 0.4975, 0.5969, 0.8342], ["O", 0.2855, 0.6552, 0.8591], ["O", 0.0443, 0.3745, 0.7642], ["Zr", 0.1381, 0.1118, 0.9339], ["Zr", 0.02, 0.8751, 0.7233], ["O", 0.8522, 0.8714, 0.7008], ["Zr", 0.2551, 0.0875, 0.7964], ["Zr", 0.7497, 0.5606, 0.7722], ["Zr", 0.1047, 0.2581, 0.7463], ["O", 0.949, 0.0415, 0.7448], ["N", 0.0169, 0.7515, 0.6898], ["Zr", 0.848, 0.3608, 0.9357], ["N", 0.2049, 0.6666, 0.9099], ["P", 0.3277, 0.2794, 0.8793], ["O", 0.6053, 0.4903, 0.9103], ["N", 0.0783, 0.75, 0.8671], ["Zr", 0.0256, 0.0896, 0.8438], ["Zr", 0.7164, 0.0483, 0.7912], ["O", 0.3177, 0.4719, 0.74], ["Zr", 0.6885, 0.7009, 0.8496], ["Zr", 0.8646, 0.5273, 0.6744], ["Zr", 0.0269, 0.7046, 0.9313], ["Zr", 0.0561, 0.5437, 0.8757], ["Zr", 0.3667, 0.1182, 0.7302], ["N", 0.1781, 0.7524, 0.8077], ["O", 0.4682, 0.31, 0.8652], ["N", 0.4167, 0.3331, 0.7132], ["O", 0.4848, 0.9912, 0.9593], ["O", 0.7713, 0.5819, 0.854], ["O", 0.2916, 0.6542, 0.6502], ["O", 0.3364, 0.1768, 0.9604], ["N", 0.5356, 0.5321, 0.6536], ["O", 0.5581, 0.2032, 0.7065], ["O", 0.4591, 0.713, 0.8996], ["P", 0.3996, 0.3896, 0.7444], ["O", 0.7367, 0.3957, 0.7528], ["O", 0.0293, 0.9767, 0.6518], ["O", 0.1365, 0.3236, 0.6494], ["O", 0.7065, 0.5323, 0.6968], ["O", 0.8916, 0.5414, 0.9055], ["O", 0.8614, 0.7386, 0.7515], ["O", 0.9488, 0.0136, 0.9068], ["O", 0.6996, 0.3759, 0.9641], ["O", 0.7229, 0.7641, 0.8994], ["O", 0.6963, 0.3738, 0.6498], ["O", 0.109, 0.2903, 0.7031], ["Zr", 0.3049, 0.8258, 0.6702], ["O", 0.7923, 0.7194, 0.8078], ["Zr", 0.3571, 0.8571, 0.8309], ["Zr", 0.1783, 0.4958, 0.9392], ["N", 0.5045, 0.9724, 0.6511], ["O", 0.9362, 0.2118, 0.8535], ["O", 0.5394, 0.9372, 0.8114], ["O", 0.8461, 0.3799, 0.8585], ["N", 0.3913, 0.8995, 0.8804], ["Zr", 0.1063, 0.4549, 0.6794], ["P", 0.2537, 0.7546, 0.7295], ["P", 0.3432, 0.7418, 0.8898], ["O", 0.1533, 0.9235, 0.9212], ["O", 0.3434, 0.28, 0.913], ["O", 0.9007, 0.7003, 0.9603], ["O", 0.6674, 0.8225, 0.9585], ["N", 0.2859, 0.2438, 0.7607], ["N", 0.162, 0.8449, 0.6446], ["Zr", 0.0987, 0.5637, 0.7869], ["O", 0.1181, 0.6831, 0.7471], ["N", 0.1961, 0.1264, 0.8734], ["Zr", 0.5228, 0.354, 0.6748], ["O", 0.7815, 0.1222, 0.6473], ["Zr", 0.5234, 0.3291, 0.9412], ["Zr", 0.6804, 0.4119, 0.8818], ["Zr", 0.7412, 0.9306, 0.7279], ["N", 0.2968, 0.9009, 0.7142], ["N", 0.0661, 0.4523, 0.8305], ["O", 0.9114, 0.5625, 0.7964], ["O", 0.3108, 0.5833, 0.7933]]}, "structure_after_r2scan": {"lattice_angstrom": [[9.567, 5.524, 0.0], [-9.567, 5.524, 0.0], [0.0, 0.0, 46.054]], "sites_fractional": [["Ga", 0.003, 0.5049, 0.6087], ["Ga", 0.1696, 0.8362, 0.6062], ["Ga", 0.0042, 0.998, 0.6092], ["Ga", 0.1651, 0.3345, 0.6109], ["Ga", 0.3315, 0.666, 0.6103], ["Ga", 0.3372, 0.1725, 0.6121], ["Ga", 0.501, 0.5031, 0.6125], ["Ga", 0.6659, 0.8358, 0.6083], ["Ga", 0.4998, 0.0012, 0.6101], ["Ga", 0.6704, 0.3397, 0.6102], ["Ga", 0.8347, 0.6715, 0.6073], ["Ga", 0.831, 0.167, 0.6079], ["N", 0.1682, 0.6677, 0.5941], ["N", 0.3381, 0.0071, 0.5956], ["N", 0.167, 0.1682, 0.5968], ["N", 0.3323, 0.4993, 0.5968], ["N", 0.4991, 0.8334, 0.5953], ["N", 0.5028, 0.3377, 0.5962], ["N", 0.6656, 0.6701, 0.5953], ["N", 0.8375, 0.001, 0.5961], ["N", 0.6653, 0.1697, 0.5956], ["N", 0.8359, 0.5034, 0.595], ["N", 0.0029, 0.8373, 0.5932], ["N", 0.9987, 0.3339, 0.596], ["Ga", 0.1671, 0.6664, 0.5524], ["Ga", 0.335, 0.0024, 0.5532], ["Ga", 0.1673, 0.1671, 0.5537], ["Ga", 0.3337, 0.4999, 0.5539], ["Ga", 0.4991, 0.833, 0.553], ["Ga", 0.5003, 0.3341, 0.5539], ["Ga", 0.6655, 0.6664, 0.553], ["Ga", 0.8343, 0.9997, 0.5529], ["Ga", 0.6656, 0.1673, 0.5531], ["Ga", 0.8334, 0.4999, 0.5528], ["Ga", 0.0003, 0.834, 0.5518], ["Ga", 0.0005, 0.3337, 0.5532], ["N", 0.0, 0.5, 0.5389], ["N", 0.1667, 0.8333, 0.5389], ["N", 0.0, 0.0, 0.5389], ["N", 0.1667, 0.3333, 0.5389], ["N", 0.3333, 0.6667, 0.5389], ["N", 0.3333, 0.1667, 0.5389], ["N", 0.5, 0.5, 0.5389], ["N", 0.6667, 0.8333, 0.5389], ["N", 0.5, 0.0, 0.5389], ["N", 0.6667, 0.3333, 0.5389], ["N", 0.8333, 0.6667, 0.5389], ["N", 0.8333, 0.1667, 0.5389], ["Ga", 0.0, 0.5, 0.4964], ["Ga", 0.1667, 0.8333, 0.4964], ["Ga", 0.0, 0.0, 0.4964], ["Ga", 0.1667, 0.3333, 0.4964], ["Ga", 0.3333, 0.6667, 0.4964], ["Ga", 0.3333, 0.1667, 0.4964], ["Ga", 0.5, 0.5, 0.4964], ["Ga", 0.6667, 0.8333, 0.4964], ["Ga", 0.5, 0.0, 0.4964], ["Ga", 0.6667, 0.3333, 0.4964], ["Ga", 0.8333, 0.6667, 0.4964], ["Ga", 0.8333, 0.1667, 0.4964], ["N", 0.1667, 0.6667, 0.4825], ["N", 0.3333, 1.0, 0.4825], ["N", 0.1667, 0.1667, 0.4825], ["N", 0.3333, 0.5, 0.4825], ["N", 0.5, 0.8333, 0.4825], ["N", 0.5, 0.3333, 0.4825], ["N", 0.6667, 0.6667, 0.4825], ["N", 0.8333, 1.0, 0.4825], ["N", 0.6667, 0.1667, 0.4825], ["N", 0.8333, 0.5, 0.4825], ["N", 0.0, 0.8333, 0.4825], ["N", 1.0, 0.3333, 0.4825], ["Ga", 0.1667, 0.6667, 0.44], ["Ga", 0.3333, 1.0, 0.44], ["Ga", 0.1667, 0.1667, 0.44], ["Ga", 0.3333, 0.5, 0.44], ["Ga", 0.5, 0.8333, 0.44], ["Ga", 0.5, 0.3333, 0.44], ["Ga", 0.6667, 0.6667, 0.44], ["Ga", 0.8333, 1.0, 0.44], ["Ga", 0.6667, 0.1667, 0.44], ["Ga", 0.8333, 0.5, 0.44], ["Ga", 0.0, 0.8333, 0.44], ["Ga", 1.0, 0.3333, 0.44], ["N", 0.0, 0.5, 0.4261], ["N", 0.1667, 0.8333, 0.4261], ["N", 0.0, 0.0, 0.4261], ["N", 0.1667, 0.3333, 0.4261], ["N", 0.3333, 0.6667, 0.4261], ["N", 0.3333, 0.1667, 0.4261], ["N", 0.5, 0.5, 0.4261], ["N", 0.6667, 0.8333, 0.4261], ["N", 0.5, 0.0, 0.4261], ["N", 0.6667, 0.3333, 0.4261], ["N", 0.8333, 0.6667, 0.4261], ["N", 0.8333, 0.1667, 0.4261], ["Ga", 0.0, 0.5, 0.3837], ["Ga", 0.1667, 0.8333, 0.3837], ["Ga", 0.0, 0.0, 0.3837], ["Ga", 0.1667, 0.3333, 0.3837], ["Ga", 0.3333, 0.6667, 0.3837], ["Ga", 0.3333, 0.1667, 0.3837], ["Ga", 0.5, 0.5, 0.3837], ["Ga", 0.6667, 0.8333, 0.3837], ["Ga", 0.5, 0.0, 0.3837], ["Ga", 0.6667, 0.3333, 0.3837], ["Ga", 0.8333, 0.6667, 0.3837], ["Ga", 0.8333, 0.1667, 0.3837], ["N", 0.1667, 0.6667, 0.3698], ["N", 0.3333, 1.0, 0.3698], ["N", 0.1667, 0.1667, 0.3698], ["N", 0.3333, 0.5, 0.3698], ["N", 0.5, 0.8333, 0.3698], ["N", 0.5, 0.3333, 0.3698], ["N", 0.6667, 0.6667, 0.3698], ["N", 0.8333, 1.0, 0.3698], ["N", 0.6667, 0.1667, 0.3698], ["N", 0.8333, 0.5, 0.3698], ["N", 0.0, 0.8333, 0.3698], ["N", 1.0, 0.3333, 0.3698], ["H", 0.3333, 1.0, 0.3476], ["H", 0.1667, 0.1667, 0.3476], ["H", 0.3333, 0.5, 0.3476], ["H", 0.5, 0.8333, 0.3476], ["H", 0.6667, 0.6667, 0.3476], ["H", 0.6667, 0.1667, 0.3476], ["H", 0.8333, 0.5, 0.3476], ["H", 0.0, 0.8333, 0.3476], ["H", 1.0, 0.3333, 0.3476], ["Ga", 0.0001, 0.5003, 0.9993], ["Ga", 0.1656, 0.8307, 0.0073], ["Ga", 0.9969, 0.999, 0.0002], ["Ga", 0.1632, 0.3256, 0.9978], ["Ga", 0.3389, 0.6621, 0.9966], ["Ga", 0.3274, 0.1618, 0.0006], ["Ga", 0.4987, 0.4977, 0.0013], ["Ga", 0.6656, 0.8312, 0.9984], ["Ga", 0.4965, 0.9949, 0.0001], ["Ga", 0.6702, 0.3352, 0.0036], ["Ga", 0.8388, 0.6659, 0.9969], ["Ga", 0.8258, 0.1633, 0.9961], ["N", 0.1717, 0.6656, 0.0133], ["N", 0.3319, 0.999, 0.0146], ["N", 0.1642, 0.1639, 0.0143], ["N", 0.3296, 0.4931, 0.0139], ["N", 0.4991, 0.8291, 0.0135], ["N", 0.4967, 0.3286, 0.0142], ["N", 0.6714, 0.6661, 0.0126], ["N", 0.8299, 0.9995, 0.0126], ["N", 0.6627, 0.163, 0.0143], ["N", 0.8382, 0.5043, 0.0148], ["N", 0.999, 0.8329, 0.0143], ["N", 0.9965, 0.3289, 0.0123], ["Ga", 0.1679, 0.6644, 0.0565], ["Ga", 0.335, 0.0017, 0.0572], ["Ga", 0.1663, 0.1674, 0.0563], ["Ga", 0.332, 0.4987, 0.0558], ["Ga", 0.4997, 0.8319, 0.0557], ["Ga", 0.4993, 0.333, 0.0566], ["Ga", 0.6682, 0.6673, 0.0554], ["Ga", 0.832, 0.0005, 0.0554], ["Ga", 0.6671, 0.1657, 0.0563], ["Ga", 0.8351, 0.502, 0.0566], ["Ga", 0.9977, 0.8331, 0.0569], ["Ga", 0.9992, 0.3317, 0.055], ["N", 0.0, 0.5, 0.0703], ["N", 0.1667, 0.8333, 0.0703], ["N", 0.0, 0.0, 0.0703], ["N", 0.1667, 0.3333, 0.0703], ["N", 0.3333, 0.6667, 0.0703], ["N", 0.3333, 0.1667, 0.0703], ["N", 0.5, 0.5, 0.0703], ["N", 0.6667, 0.8333, 0.0703], ["N", 0.5, 0.0, 0.0703], ["N", 0.6667, 0.3333, 0.0703], ["N", 0.8333, 0.6667, 0.0703], ["N", 0.8333, 0.1667, 0.0703], ["Ga", 0.0, 0.5, 0.1128], ["Ga", 0.1667, 0.8333, 0.1128], ["Ga", 0.0, 0.0, 0.1128], ["Ga", 0.1667, 0.3333, 0.1128], ["Ga", 0.3333, 0.6667, 0.1128], ["Ga", 0.3333, 0.1667, 0.1128], ["Ga", 0.5, 0.5, 0.1128], ["Ga", 0.6667, 0.8333, 0.1128], ["Ga", 0.5, 0.0, 0.1128], ["Ga", 0.6667, 0.3333, 0.1128], ["Ga", 0.8333, 0.6667, 0.1128], ["Ga", 0.8333, 0.1667, 0.1128], ["N", 0.1667, 0.6667, 0.1267], ["N", 0.3333, 1.0, 0.1267], ["N", 0.1667, 0.1667, 0.1267], ["N", 0.3333, 0.5, 0.1267], ["N", 0.5, 0.8333, 0.1267], ["N", 0.5, 0.3333, 0.1267], ["N", 0.6667, 0.6667, 0.1267], ["N", 0.8333, 1.0, 0.1267], ["N", 0.6667, 0.1667, 0.1267], ["N", 0.8333, 0.5, 0.1267], ["N", 0.0, 0.8333, 0.1267], ["N", 1.0, 0.3333, 0.1267], ["Ga", 0.1667, 0.6667, 0.1692], ["Ga", 0.3333, 1.0, 0.1692], ["Ga", 0.1667, 0.1667, 0.1692], ["Ga", 0.3333, 0.5, 0.1692], ["Ga", 0.5, 0.8333, 0.1692], ["Ga", 0.5, 0.3333, 0.1692], ["Ga", 0.6667, 0.6667, 0.1692], ["Ga", 0.8333, 1.0, 0.1692], ["Ga", 0.6667, 0.1667, 0.1692], ["Ga", 0.8333, 0.5, 0.1692], ["Ga", 0.0, 0.8333, 0.1692], ["Ga", 1.0, 0.3333, 0.1692], ["N", 0.0, 0.5, 0.1831], ["N", 0.1667, 0.8333, 0.1831], ["N", 0.0, 0.0, 0.1831], ["N", 0.1667, 0.3333, 0.1831], ["N", 0.3333, 0.6667, 0.1831], ["N", 0.3333, 0.1667, 0.1831], ["N", 0.5, 0.5, 0.1831], ["N", 0.6667, 0.8333, 0.1831], ["N", 0.5, 0.0, 0.1831], ["N", 0.6667, 0.3333, 0.1831], ["N", 0.8333, 0.6667, 0.1831], ["N", 0.8333, 0.1667, 0.1831], ["Ga", 0.0, 0.5, 0.2256], ["Ga", 0.1667, 0.8333, 0.2256], ["Ga", 0.0, 0.0, 0.2256], ["Ga", 0.1667, 0.3333, 0.2256], ["Ga", 0.3333, 0.6667, 0.2256], ["Ga", 0.3333, 0.1667, 0.2256], ["Ga", 0.5, 0.5, 0.2256], ["Ga", 0.6667, 0.8333, 0.2256], ["Ga", 0.5, 0.0, 0.2256], ["Ga", 0.6667, 0.3333, 0.2256], ["Ga", 0.8333, 0.6667, 0.2256], ["Ga", 0.8333, 0.1667, 0.2256], ["N", 0.1667, 0.6667, 0.2395], ["N", 0.3333, 1.0, 0.2395], ["N", 0.1667, 0.1667, 0.2395], ["N", 0.3333, 0.5, 0.2395], ["N", 0.5, 0.8333, 0.2395], ["N", 0.5, 0.3333, 0.2395], ["N", 0.6667, 0.6667, 0.2395], ["N", 0.8333, 1.0, 0.2395], ["N", 0.6667, 0.1667, 0.2395], ["N", 0.8333, 0.5, 0.2395], ["N", 0.0, 0.8333, 0.2395], ["N", 1.0, 0.3333, 0.2395], ["H", 0.3333, 1.0, 0.2616], ["H", 0.1667, 0.1667, 0.2616], ["H", 0.3333, 0.5, 0.2616], ["H", 0.5, 0.8333, 0.2616], ["H", 0.6667, 0.6667, 0.2616], ["H", 0.6667, 0.1667, 0.2616], ["H", 0.8333, 0.5, 0.2616], ["H", 0.0, 0.8333, 0.2616], ["H", 1.0, 0.3333, 0.2616], ["N", 0.8619, 0.7035, 0.6473], ["O", 0.5679, 0.7325, 0.708], ["O", 0.5112, 0.4914, 0.9612], ["N", 0.5074, 0.4865, 0.7614], ["O", 0.0098, 0.0032, 0.961], ["O", 0.9963, 0.3681, 0.907], ["P", 0.0158, 0.8179, 0.66], ["O", 0.2897, 0.3851, 0.8687], ["N", 0.7395, 0.8709, 0.8513], ["N", 0.0123, 0.905, 0.8256], ["P", 0.865, 0.2731, 0.8376], ["N", 0.6602, 0.8243, 0.7706], ["Zr", 0.8743, 0.8754, 0.7859], ["O", 0.1512, 0.3055, 0.9571], ["O", 0.7554, 0.2014, 0.8139], ["Zr", 0.1798, 0.1796, 0.677], ["Zr", 0.667, 0.686, 0.6778], ["O", 0.6713, 0.8686, 0.6508], ["P", 0.7476, 0.8818, 0.8863], ["Zr", 0.179, 0.9192, 0.8717], ["Zr", 0.2292, 0.4209, 0.8281], ["O", 0.1602, 0.0443, 0.7097], ["O", 0.1607, 0.2174, 0.8191], ["O", 0.0782, 0.9342, 0.7686], ["O", 0.2931, 0.9858, 0.8306], ["O", 0.0035, 0.5026, 0.6493], ["O", 0.6951, 0.0764, 0.7508], ["N", 0.9006, 0.3914, 0.7006], ["O", 0.3728, 0.0621, 0.772], ["Zr", 0.7278, 0.2442, 0.7247], ["O", 0.6731, 0.9515, 0.9005], ["N", 0.0085, 0.5093, 0.9582], ["N", 0.3406, 0.2015, 0.6529], ["N", 0.6178, 0.2272, 0.9146], ["O", 0.2189, 0.6365, 0.7028], ["O", 0.8679, 0.0361, 0.8044], ["Zr", 0.5243, 0.6538, 0.9356], ["Zr", 0.9341, 0.6877, 0.8302], ["Zr", 0.608, 0.0403, 0.9316], ["O", 0.6825, 0.0271, 0.694], ["N", 0.3483, 0.6261, 0.9568], ["O", 0.3703, 0.7344, 0.7483], ["P", 0.6587, 0.0025, 0.6609], ["N", 0.779, 0.158, 0.9558], ["Zr", 0.4484, 0.6428, 0.7756], ["O", 0.4536, 0.5682, 0.821], ["O", 0.2447, 0.6132, 0.8584], ["O", 0.9945, 0.3371, 0.7652], ["Zr", 0.1442, 0.0918, 0.9317], ["Zr", 0.9902, 0.8647, 0.7248], ["O", 0.8359, 0.865, 0.7011], ["Zr", 0.2224, 0.0662, 0.7966], ["Zr", 0.7143, 0.5318, 0.7698], ["Zr", 0.0727, 0.2319, 0.7483], ["O", 0.9206, 0.0154, 0.7464], ["N", 0.0046, 0.749, 0.6917], ["Zr", 0.8296, 0.3455, 0.9364], ["N", 0.1705, 0.6405, 0.9087], ["P", 0.3072, 0.261, 0.8789], ["O", 0.5855, 0.4641, 0.9093], ["N", 0.0197, 0.7129, 0.8725], ["Zr", 0.9706, 0.0448, 0.8475], ["Zr", 0.6734, 0.003, 0.792], ["O", 0.2766, 0.4452, 0.7444], ["Zr", 0.628, 0.6561, 0.8459], ["Zr", 0.8568, 0.5248, 0.6761], ["Zr", 0.0058, 0.691, 0.9252], ["Zr", 0.0207, 0.5074, 0.8749], ["Zr", 0.3515, 0.0986, 0.731], ["N", 0.1147, 0.7009, 0.8139], ["O", 0.4414, 0.2747, 0.8652], ["N", 0.3799, 0.319, 0.7111], ["O", 0.4651, 0.9751, 0.9611], ["O", 0.7252, 0.5496, 0.8538], ["O", 0.3046, 0.6638, 0.6498], ["O", 0.321, 0.1593, 0.9597], ["N", 0.5272, 0.5246, 0.6527], ["O", 0.5412, 0.1944, 0.7084], ["O", 0.423, 0.6924, 0.8983], ["P", 0.3677, 0.3723, 0.7438], ["O", 0.7164, 0.3731, 0.7515], ["O", 0.0314, 0.9739, 0.6532], ["O", 0.1364, 0.3172, 0.6515], ["O", 0.6945, 0.5303, 0.697], ["O", 0.8572, 0.5041, 0.9051], ["O", 0.8414, 0.7144, 0.7522], ["O", 0.9072, 0.9673, 0.8928], ["O", 0.686, 0.3694, 0.9644], ["O", 0.6758, 0.7264, 0.8964], ["O", 0.6904, 0.3712, 0.6506], ["O", 0.0792, 0.2657, 0.7054], ["Zr", 0.3095, 0.8218, 0.6713], ["O", 0.7481, 0.683, 0.8077], ["Zr", 0.3118, 0.8101, 0.828], ["Zr", 0.1585, 0.4807, 0.939], ["N", 0.5072, 0.9772, 0.6517], ["O", 0.882, 0.1681, 0.8562], ["O", 0.4818, 0.85, 0.8049], ["O", 0.8103, 0.3485, 0.8586], ["N", 0.3402, 0.8619, 0.8747], ["Zr", 0.0871, 0.4362, 0.6821], ["P", 0.2517, 0.7343, 0.7309], ["P", 0.3035, 0.7127, 0.8874], ["O", 0.1393, 0.9094, 0.9179], ["O", 0.3266, 0.2772, 0.9128], ["O", 0.8972, 0.694, 0.9583], ["O", 0.6474, 0.8152, 0.9583], ["N", 0.2641, 0.2229, 0.7607], ["N", 0.1607, 0.8369, 0.6469], ["Zr", 0.0436, 0.529, 0.7865], ["O", 0.1177, 0.6645, 0.7496], ["N", 0.1673, 0.1112, 0.8763], ["Zr", 0.5153, 0.3532, 0.6752], ["O", 0.7858, 0.1306, 0.6474], ["Zr", 0.5109, 0.321, 0.9409], ["Zr", 0.6537, 0.3787, 0.8813], ["Zr", 0.7083, 0.9059, 0.7277], ["N", 0.3013, 0.8846, 0.7166], ["N", 0.0212, 0.4022, 0.8307], ["O", 0.8596, 0.5227, 0.7979], ["O", 0.2478, 0.5567, 0.7957]]}, "definitions": "The barrier for holes is the channel's valence edge less the insulator's, and that for electrons is the insulator's conduction edge less the channel's. By our own rule, the glass's valence edge passes over one filled level for every 20 anions, which in oxides usually puts it 0.2 to 0.7 eV under the highest, and with nitrogen can put it further. Its conduction edge passes over up to as many empty levels that are spread over fewer than ten atoms.", "run_times": ["r²SCAN and HSE06 on the channel's crystal (4 atoms): 11 s on 16 vCPUs (Intel Xeon).", "melt, quench and vibrations of the glass with PET-MAD, 6 runs (99 atoms): 2,165 to 2,662 s each on 4 vCPUs (AMD EPYC).", "r²SCAN relaxation of the glass in the DFT code, 6 runs (99 atoms): 220 to 356 s each on 16 vCPUs (AMD EPYC, Intel Xeon).", "levels of the glass in the DFT code, once with HSE06 and twice with dielectric-dependent PBE0, 6 runs (99 atoms): 298 to 608 s each on 16 vCPUs (Intel Xeon).", "melt and quench of the insulator on the channel with PET-MAD, 10 runs (289 atoms): 1,071 to 1,957 s each on 16 vCPUs (AMD EPYC).", "r²SCAN relaxation of the stack in the DFT code, 10 runs (379 atoms): 450 to 941 s each on 16 vCPUs (Intel Xeon)."]}